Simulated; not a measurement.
{"formula": "Y2Al", "space_group": "I4/mmm", "property": "electric field gradients and quadrupole couplings", "method": {"name": "r²SCAN", "program": "dft", "known_error": "In our tests on 74 crystals, 83 quadrupole couplings of various elements lay typically 10% from the measured ones, and within 25% four times in five, though small ones can be far off."}, "notes": ["The gradients are for atoms at rest. Vzz is the tensor's principal value of largest size. A coupling is the size of eQVzz/h, for the isotope's tabulated quadrupole moment Q (Stone, IAEA, INDC(NDS)-0833, 2021)."], "caution": "Some of these results are doubtful; see the notes after them.", "values": {"sites": {"Y": {"Vzz_1e21_V_per_m2": -3.62, "asymmetry": 0.0}, "Al": {"Vzz_1e21_V_per_m2": -2.27, "asymmetry": 0.0, "Vzz_axis": "along c", "isotope": "27Al", "quadrupole_coupling_size_MHz": 8.04, "highest_NQR_line_MHz": 2.41}}}, "structure": {"cell": {"a": 3.455, "c": 13.599}, "sites": [["Y", "4e", 0, 0, 0.3541], ["Al", "2a", 0, 0, 0]], "relaxed_in": "r²SCAN", "starting_structure": "a calculated one from the Alexandria database"}, "ground_state": {"method": "r²SCAN", "program": "dft", "energy_above_hull_meV_per_atom": 55, "magnetic_order": "none"}, "notes_on_the_results": {"notes": ["By Löwdin's projections, Al's p orbital along the axis of Vzz holds 0.95 electrons, and the two across it 0.74 each on average. These counts move charge from anions to cations, so they compare only between sites with like neighbours, and to about 0.03 electron. In our tests such counts followed large changes of a gradient, but not always those of about 10%.", "At Y, a coarser mesh of k-points may change the gradient by up to a quarter, or by 0.04 × 10²¹ V/m² where it is small.", "The remaining notes are on the crystal's structure and ground state.", "Started from a learned potential's guess instead, DFT relaxes the crystal into another form, with space group I4/mmm and 27.08 Å³ per atom, which is 12 meV per atom lower.", "The crystal lies 55 meV per atom above another structure of this formula, one from the Materials Project in space group Pnma."]}, "run_times": {"this_property": ["r²SCAN single point with electric field gradients (3 atoms, 13,824 k-points): 9 s on 16 vCPUs (Intel Xeon).", "r²SCAN single point with electric field gradients (3 atoms, 5,400 k-points): 19 s on 4 vCPUs (Intel Xeon).", "r²SCAN single point (3 atoms, 2,700 k-points): 14 s on 4 vCPUs (Intel Xeon).", "Together these used 4.6 vCPU-minutes."]}}